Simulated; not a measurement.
{"formula": "Hf3Co2Pd2As4", "space_group": "Pm", "property": "Bader charges", "method": {"name": "r²SCAN, with Bader's analysis of the density", "program": "our DFT code", "known_error": "In our tests on over 100 crystals, our DFT code's and VASP's mean charges of an element differed by 0.01 e in the median, and by about 0.3 e at most, in perchlorates, where our DFT code's match a calculation with all the electrons."}, "notes": ["Sites are numbered by element in the order of the structure's list, and are given only where an element's atoms differ by 0.05 e or more.", "A Bader charge is not an oxidation state: in a salt it's usually smaller, and in an alloy it also counts how the atoms share the space.", "Our own script averages the atoms' charges, and gives any maximum of the density on a bond between two like atoms of a non-metal or metalloid to those atoms.", "Electrons between the atoms, as in an electride, count as an atom's unless the density has a maximum there.", "The values leave out spin–orbit coupling.", "The remaining notes are on the crystal's structure and ground state.", "r²SCAN puts the magnetic metals Cr, Fe and Co too low in energy beside many of their compounds, so one that has been made can seem unstable, most of all where that element is among its competing phases.", "r²SCAN can give a metal moments that are too large, or that the real one lacks, and can choose the wrong order."], "caution": "The crystal's structure or ground state is in some doubt; see the notes after the results.", "structure": {"cell": {"a": 6.49, "b": 3.879, "c": 7.324, "beta": 92.03}, "sites": [["Hf", "1a", 0, 0, 0], ["Hf", "1a", 0.4872, 0, 0.8623], ["Hf", "1b", 0.5469, 0.5, 0.475], ["Co", "1a", 0.395, 0, 0.224], ["Co", "1b", 0.6498, 0.5, 0.1147], ["Pd", "1a", 0.8748, 0, 0.6077], ["Pd", "1b", 0.1803, 0.5, 0.7373], ["As", "1a", 0.263, 0, 0.5226], ["As", "1a", 0.7596, 0, 0.2812], ["As", "1b", 0.279, 0.5, 0.0875], ["As", "1b", 0.7711, 0.5, 0.8124]], "relaxed_in": "r²SCAN", "starting_structure": "a calculated one from the Open Quantum Materials Database"}, "values": {"mean_charges_e": {"Hf": 1.7, "Co": -0.21, "Pd": -0.52, "As": -0.91}, "charges_of_unlike_sites_e": {"Hf1": 1.69, "Hf2": 1.68, "Hf3": 1.74, "Pd1": -0.43, "Pd2": -0.61, "As1": -0.82, "As2": -0.79, "As3": -0.89, "As4": -1.15}, "mean_basin_volumes_Å3": {"Hf": 13.6, "Co": 12.5, "Pd": 18.4, "As": 20.4}}, "ground_state": {"method": "r²SCAN", "program": "our DFT code", "energy_above_hull_meV_per_atom": 35, "magnetic_order": "ferromagnetic", "kind_of_order_is_decided_in_this_method": false}, "notes_on_the_results": {"notes": ["The remaining notes are on the crystal's structure and ground state.", "The magnetic order is undecided, since the lowest states are too close to rank with confidence."]}, "run_times": {"this_property": ["Our DFT code, r²SCAN single point with Bader charges (11 atoms, 512 k-points, spin-polarised): 2.4 min on 16 vCPUs (AMD EPYC)."]}}